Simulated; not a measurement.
{"formula": "SrRhTeO6", "space_group": "P312", "property": "relaxed structure and formation energy", "method": {"name": "r²SCAN", "program": "dft", "known_error": "On oxides and halides in our tests, it missed measured formation enthalpies by 0.07 eV per atom and volumes by 1% on average. Its competing phases and elements may have used any of our builds. Put on one zero, their energies agreed within 0.13 meV per atom in nine of ten, but about one magnetic run in fifty ended in another state."}, "notes": ["A learned potential took the relaxation's first steps, and DFT finished it. No distortion of lower symmetry was looked for, except any that an order of spins or orbitals brings, so the crystal may be unstable against one.", "The values with spin–orbit coupling rest on a further run, with no atom moved and the spins started along c. All the others leave it out.", "The hull is built from a list of measured and predicted phases of these elements, in the same method. Most of those were relaxed by a learned potential and then loosely by DFT, which in a few left the potential's cell as it was.", "In our tests the cohesive energies of 22 transition metals missed by 0.4 eV per atom on average, and a compound carries its elements' errors in proportion.", "The formation energy is relative to fcc Sr (ferromagnetic in r²SCAN, unlike the real metal; the moments lower that metal by about 8 meV per Sr atom), fcc Rh, trigonal Te and O₂ molecules.", "Our list of phases has no other structure of this formula, so none was compared.", "The magnetic orders were compared without spin–orbit coupling, which is strong on Rh, and can change which is lowest.", "r²SCAN can choose the wrong magnetic order, or give one to a crystal that really has none."], "caution": "Some of these results are doubtful; see the notes after them.", "structure": {"cell": {"a": 5.209, "c": 5.4}, "sites": [["Sr", "1a", 0, 0, 0], ["Rh", "1d", "1/3", "2/3", 0.5], ["Te", "1f", "2/3", "1/3", 0.5], ["O", "6l", 0.3778, 0.0073, 0.7012]], "relaxed_in": "r²SCAN", "before_relaxation": {"source": "a calculated one, made by putting other elements into a structure from the Materials Project or the Crystallography Open Database and relaxing it with the learned potential PET-OMat", "space_group": "P312", "cell": {"a": 5.259, "c": 5.484}, "sites": [["Sr", "1a", 0, 0, 0], ["Rh", "1d", "1/3", "2/3", 0.5], ["Te", "1f", "2/3", "1/3", 0.5], ["O", "6l", 0.3738, 0.0043, 0.6996]]}}, "values": {"formation_energy_eV_per_atom": -1.618, "energy_above_hull_meV_per_atom": 9, "cohesive_energy_eV_per_atom": 4.57, "band_gap_eV": 0.32, "gap_is_direct": false, "least_direct_gap_eV": 0.36, "density_g_per_cm3": 5.42, "volume_Å3_per_atom": 14.1, "magnetic_order": "ferromagnetic", "kind_of_order_is_decided_in_this_method": false, "net_moment_μB_per_formula_unit": 1.0, "formation_energy_with_spin_orbit_eV_per_atom": -1.612, "band_gap_with_spin_orbit_eV": 0.32, "dimensions_of_bonding": 3, "is_polar": false, "nearest_neighbours_Å": {"Te–O": 1.94, "Rh–O": 1.99, "Sr–O": 2.53}, "neighbours": {"Sr": "6 O at 2.53 Å [SrO₆ octahedron, angles 84 to 97°]", "Rh": "6 O at 1.99 Å [RhO₆ octahedron, angles 79 to 96°]", "Te": "6 O at 1.94 Å [TeO₆ octahedron, angles 82 to 96°]", "O": "1 Te at 1.94 Å, 1 Rh at 1.99 Å (Te–O–Rh 100°) and 1 Sr at 2.53 Å"}, "lowest_mixture_of_other_formulas": [{"formula": "SrTeO4", "space_group": "Pbcn", "share_of_atoms": 0.667, "formation_energy_eV_per_atom": -1.962, "structure_is_from": "the Materials Project"}, {"formula": "RhO2", "space_group": "P4_2/mnm", "share_of_atoms": 0.333, "formation_energy_eV_per_atom": -0.956, "structure_is_from": "the Materials Project"}], "energy_above_that_mixture_meV_per_atom": 9}, "notes_on_the_results": {"notes": ["Another state ties with parallel spins, which are shown by convention.", "Through its 6 O, Sr shares corners with 6 Rh and 6 Te. Through its 6 O, Rh shares edges with 3 Te, and corners with 6 Sr. Through its 6 O, Te shares edges with 3 Rh, and corners with 6 Sr.", "The magnetic order is undecided, since the lowest states are too close to rank with confidence.", "A distortion to a lower symmetry strains the crystal by up to 1.4% and shifts atoms by up to 0.05 Å, which is averaged out in the structure that is given. Before that averaging, Rh has 6 O (2 at 1.94 and 4 at 2.02 Å).", "The band gap is indirect, from M to a point near k = (0.17, 0, 0). Both edges of the gap belong to the minority spin. The least direct gap within one spin lies at M. Here k is in the reciprocal axes of the conventional cell.", "Spin–orbit coupling changes the gap by at most a third, and on average narrows the direct gaps by under a third of the least one, so the bands are taken not to be inverted by it.", "Without a U, the gap in r²SCAN of a compound with moments on an open d shell can be several times too narrow."]}, "run_times": {"relaxation_and_ground_state": ["The learned potential PET-MAD, first guess at the structure, which DFT may not use (9 atoms): 10 s on 4 vCPUs (AMD EPYC).", "r²SCAN single point, 12 runs (9 atoms): from 9 s (294 k-points, light settings) to 19 s (150 k-points, spin-polarised, light settings) on 4 vCPUs (AMD EPYC), summing to 2.9 min.", "r²SCAN single point, 11 runs (spin-polarised): from 6 s (18 atoms, 147 k-points, light settings) to 20 s (18 atoms, 150 k-points) on 16 vCPUs, summing to 2.3 min.", "r²SCAN relaxation, 3 runs (spin-polarised): from 9 s (9 atoms, 7×7×7 k-mesh, 6 steps) to 36 s (9 atoms, 300 k-points, 10 steps) on 16 vCPUs (AMD EPYC), summing to 66 s.", "r²SCAN single point with band energies, 2 runs (9 atoms, 300 k-points, spin-polarised): 12 s (bands at 24 k-points) and 23 s (bands at 277 k-points) on 16 vCPUs (AMD EPYC).", "r²SCAN single point with band energies (9 atoms, 96 k-points, bands at 16 k-points, spin-polarised): 21 s on 4 vCPUs (AMD EPYC).", "r²SCAN+SOC single point with band energies, 2 runs (9 atoms, 96 k-points): 41 s (bands at 16 k-points) and 2.0 min (with a search for the band edges over many further k-points) on 16 vCPUs (AMD EPYC).", "Together these used 2.0 vCPU-hours."]}}